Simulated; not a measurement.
{"property": "formation energy and charge levels of a defect in a 2D semiconductor or insulator", "host": "monolayer h-BN (honeycomb)", "formula": "BN", "defect": "an adatom of Sb", "symbol": "Sb_ad", "series": ["Adatoms on monolayer h-BN, with what is put in changing", "Monolayers with Sb as an adatom, with the host changing"], "method": "Plane-wave PAW DFT in our DFT code, on a free-standing monolayer that repeats only in its plane, with no symmetry and no vibrations. r²SCAN+rVV10 made 91 rough relaxations in a cell of 50 sites at one k-point, from different sites, remade bonds, random moves and net spins, and from the lowest neutral shapes among 120 relaxations in the learned potential PET-MAD and in another. r²SCAN+rVV10 relaxed the lowest few at each charge in the main cell of 162 sites at Γ, and HSE06, which has no dispersion here, relaxed the lowest few of those, and each charge's shape at the next. r²SCAN+rVV10 also tried HSE06's lowest. rev-vdW-DF2 relaxed only r²SCAN+rVV10's lowest, or failing that HSE06's. Each of these three functionals has its own lattice, which is held. Forces were brought under 0.025 eV/Å. The charges from −2 to +2 were tried. The screened hybrid is a single point on HSE06's structure. It is r²SCAN with a share of exact exchange that follows the sheet's calculated screening, from 18% at short range to 100% at long range. Spin–orbit coupling is only in the values that name it, which are single points with any moment along the normal. Each listed charge's lowest state in the main cell was tested by our DFT code's search for lower electronic states. A charged cell is corrected to a lone defect by our own form of the dielectric-slab correction (after Komsa and others, Phys. Rev. X 4, 031044), with r²SCAN+rVV10's static polarisabilities and the far atoms' potentials. The large cell has 288 sites.", "lab_check_and_known_error": "This kind missed its lab check for levels, sites and ionisation energies, and passed it for the type of doping. The levels were measured by tunnelling in Mo and W dichalcogenides on substrates, while these sheets are free, and are themselves uncertain by 0.1 to 0.35 eV. With spin–orbit shifts added, HSE06's one-electron levels missed 21 measured depths by 0.30 eV on average (14% of the gap, against a mark of 10%), mostly by being shallower, and ordered 87% of clearly different pairs rightly. Its charge transition levels missed 12 by 0.29 eV (15%), the screened hybrid's by 0.27 (14%), and both ordered only 55% rightly. HSE06 had the measured type of doping in 24 of 26 cases, and the site, shape or spin in 10 of 14, some of them measured on thicker crystals, and two hosts' ionisation energies missed by 3% on average. Before doubtful measurements were set aside those were 25 of 29, 10 of 15 and, for three hosts, 6%. No formation energy was checked against a measurement. In r²SCAN+rVV10, and mostly in Mo and W dichalcogenides, a cell about twice as large moved formation energies and levels by 0.02 eV on average (under 1% of the mean energy or gap), though a shallow carrier's can move by 0.2. In that functional VASP repeated 49 formation energies to 0.02 eV on average (0.7% of their mean size), and 99 levels to under 0.01 eV (0.3% of the gap). In 59 cases from across this kind, a search with three times the starts found an HSE06 state that was over 0.1 eV lower (4% of a typical gap) at 10 of 195 charges, by up to 0.85 eV, though at none in a Mo or W dichalcogenide.", "definitions": "A defect counts as named while its guests stay near their sites and no other atom leaves its own by most of a bond. Other defects of the same atoms, such as swaps, weren't searched in full. Charge transition levels are thermodynamic, between the lowest shapes and spins found at each charge, and include the weakly screened energy of charging a sheet in vacuum. Of the band gaps, only the screened hybrid's and G₀W₀'s have that energy too, so a level just beyond another method's edge (a negative depth) can be inside a free sheet's gap. The screened hybrid's depths can be a few tenths of an eV too large, as its gap is mostly wider than G₀W₀'s and lacks spin–orbit coupling. A substrate or a dielectric would narrow the gap, and make donors and acceptors shallower. A carrier spreads over the cell if its mean weight on the outer half of the atoms is over 60% of that on all. A charge that is only such a carrier isn't counted, and a method that doesn't hold a charge has no value for its levels. A defect that is positive at mid-gap acts as a donor, and one that is negative as an acceptor, while a neutral one may still be a deep trap. There two charges are given where a level lies within 0.1 eV, and a neutral defect's spread carrier counts as given up. The screening length is 2π times the in-plane polarisability. One-electron levels are Kohn–Sham eigenvalues above that method's valence band, aligned by the far atoms with no charge correction. They're among the ten bands on either side of the last filled one, less those that spread over the cell. Without spin or spin–orbit coupling each holds two electrons. HSE06's solid reservoirs have r²SCAN+rVV10's cells, which are scaled to its own minimum unless they hold layers, chains or molecules. In a limit that is rich in one of the host's elements, the monolayer sets the other's, and no further compound is considered. A method in which the monolayer is unstable against its elements has no such limits. Heights count from the bent sheet, and nearest atoms are in Å from the defect's middle, with z along the normal. Moments are Hirshfeld's. A small v is a vacancy.", "notes": ["The bottom of this sheet's conduction band is a weakly bound state near the vacuum level, so depths from it are less sure.", "Sb_ad(0) has its shortest bond at 3.85 Å in r²SCAN+rVV10, which has dispersion, against HSE06's 4.36.", "Sb_ad(-1) is counted, in r²SCAN+rVV10 and the runs that start from it, with another shape. There: One Sb lies 2.91 Å from the sheet's middle plane, in line with a site of B along the normal, with 1 B at 2.52 Å. The sheet bends by 0.5 Å across the cell.", "At the charge +2, HSE06 didn't hold a further hole at the defect.", "At the charge -2, r²SCAN+rVV10 didn't hold a further electron at the defect."], "host_values": {"lattice_constants_Å": {"HSE06": [2.495], "r²SCAN+rVV10": [2.499], "rev-vdW-DF2": [2.509]}, "bonds_in_HSE06_Å": {"B–N": [1.44]}, "band_gap_eV": {"HSE06": 5.67, "screened hybrid": 7.72, "r²SCAN+rVV10": 5.21, "rev-vdW-DF2": 4.36, "r²SCAN+rVV10 with spin–orbit coupling": 5.21, "G₀W₀ from r²SCAN, on HSE06's structure": 7.34}, "valence_band_from_the_vacuum_eV": {"HSE06": -6.57, "screened hybrid": -7.85, "r²SCAN+rVV10": -6.04, "rev-vdW-DF2": -5.97, "r²SCAN+rVV10 with spin–orbit coupling": -6.04}, "static_screening_length_in_r²SCAN+rVV10_Å": 8.6, "formation_energy_eV_per_formula_unit": {"HSE06": -2.67, "r²SCAN+rVV10": -2.69, "rev-vdW-DF2": -2.55}}, "formation_energy_when_neutral_eV": {"from solid Sb (R-3m)": {"HSE06": 2.48, "r²SCAN+rVV10": 2.62, "rev-vdW-DF2": 2.75, "r²SCAN+rVV10 in the large cell": 2.62}}, "energy_released_as_the_free_neutral_atom_joins_the_sheet_eV": {"HSE06": 0.01, "r²SCAN+rVV10": 0.17, "rev-vdW-DF2": 0.18, "r²SCAN+rVV10 in the large cell": 0.17}, "charge_with_the_Fermi_level_at_mid_gap": {"HSE06": "0", "screened hybrid": "0", "r²SCAN+rVV10": "0", "rev-vdW-DF2": "0"}, "charges_stable_within_the_gap": {"HSE06": [1, 0, -1], "screened hybrid": [1, 0, -1]}, "charge_transition_levels": [{"transition": "(+1/0)", "from_the_vacuum_eV": {"HSE06": -6.06, "screened hybrid": -6.13, "r²SCAN+rVV10": -5.92, "rev-vdW-DF2": -5.92, "r²SCAN+rVV10 with spin–orbit coupling": -5.96, "r²SCAN+rVV10 in the large cell": -5.92}, "above_the_valence_band_eV": {"HSE06": 0.51, "screened hybrid": 1.71, "r²SCAN+rVV10": 0.12, "rev-vdW-DF2": 0.05, "r²SCAN+rVV10 with spin–orbit coupling": 0.08, "r²SCAN+rVV10 in the large cell": 0.12}, "below_the_conduction_band_eV": {"HSE06": 5.16, "screened hybrid": 6.01, "r²SCAN+rVV10": 5.08, "rev-vdW-DF2": 4.31, "r²SCAN+rVV10 with spin–orbit coupling": 5.13, "r²SCAN+rVV10 in the large cell": 5.08}}, {"transition": "(0/-1)", "caution": "Some of these results are doubtful; see the notes after them.", "from_the_vacuum_eV": {"HSE06": -1.48, "screened hybrid": -1.56, "r²SCAN+rVV10": -1.85, "rev-vdW-DF2": -2.17, "r²SCAN+rVV10 with spin–orbit coupling": -1.83, "r²SCAN+rVV10 in the large cell": -1.87}, "above_the_valence_band_eV": {"HSE06": 5.08, "screened hybrid": 6.28, "r²SCAN+rVV10": 4.19, "rev-vdW-DF2": 3.8, "r²SCAN+rVV10 with spin–orbit coupling": 4.21, "r²SCAN+rVV10 in the large cell": 4.18}, "below_the_conduction_band_eV": {"HSE06": 0.58, "screened hybrid": 1.44, "r²SCAN+rVV10": 1.02, "rev-vdW-DF2": 0.56, "r²SCAN+rVV10 with spin–orbit coupling": 1.0, "r²SCAN+rVV10 in the large cell": 1.03}, "notes_on_the_results": {"caution": ["At the charge -1, r²SCAN+rVV10 has another shape or spin than HSE06, and rev-vdW-DF2 starts from that."]}}], "agreement_of_the_methods": "HSE06, r²SCAN+rVV10 and rev-vdW-DF2 agree on the sign of the formation energy from the elements, and span 0.27 eV, or 10% of the largest. HSE06, screened hybrid, r²SCAN+rVV10 and rev-vdW-DF2 agree on its charge at mid-gap. From the vacuum, the 4 functionals' (+1/0) levels span 0.21 eV, or 4% of HSE06's gap. From the vacuum, the 4 functionals' (0/-1) levels span 0.69 eV, or 12% of HSE06's gap.", "states": [{"charge": 1, "method": "HSE06", "net_spin_μB": 2, "structure": "One Sb lies 2.49 Å from the sheet's middle plane, in line with a site of N along the normal, with 1 N at 2.25 Å. The sheet bends by 0.3 Å across the cell.", "largest_moments_μB": ["Sb 1.75"], "Bader_charges_e": ["Sb +0.70"], "one_electron_levels_in_the_gap_eV": {"HSE06": ["2.68: up, empty, 69% on Sb, 20% on N, 11% on B", "5.28 (×2): up, empty, 66% on B, 25% on N, 9% on Sb", "5.36: up, empty, 72% on B, 26% on N", "5.52: up, empty, 40% on B, 40% on N, 19% on Sb", "1.72 (×2): down, empty, 81% on Sb, 11% on N, 8% on B", "3.33: down, empty, 68% on Sb, 19% on N, 13% on B", "5.39 (×3): down, empty, 69% on B, 25% on N, 5% on Sb", "5.63: down, empty, 45% on B, 45% on N, 11% on Sb"], "r²SCAN+rVV10 with spin–orbit coupling": ["0.84: empty", "1.30: empty", "2.00: empty", "2.68: empty", "4.57 (×2): empty", "4.62 (×2): empty", "4.67 (×2): empty", "5.10 (×5): empty", "5.20: empty"]}, "charge_correction_eV": 0.97, "nearest_atoms": ["Sb 0.00 0.00 2.77", "N 0.00 0.00 0.52", "B 0.00 -1.49 0.27", "B -1.29 0.75 0.27", "B 1.29 0.75 0.27"]}, {"charge": 0, "method": "HSE06", "net_spin_μB": 3, "structure": "One Sb lies 4.24 Å from the sheet's middle plane, in a hollow, with 1 N at 4.36 Å and 3 B at 4.42 (×2) and 4.63 Å. No covalent bond's length joins the Sb to the sheet.", "largest_moments_μB": ["Sb 2.93"], "Bader_charges_e": ["Sb +0.01"], "one_electron_levels_in_the_gap_eV": {"HSE06": ["0.46 (×3): up, filled, 97% on Sb", "3.58 (×3): down, empty, 95% on Sb"], "r²SCAN+rVV10 with spin–orbit coupling": ["0.09: filled", "0.37: filled", "0.51: filled", "2.87: empty", "3.10: empty", "3.25: empty"]}, "nearest_atoms": ["Sb 0.00 0.00 4.28", "N -0.89 0.51 0.05", "B -0.89 -0.93 0.05", "B 0.36 1.23 0.04", "N 0.36 -1.65 0.05", "N 1.60 0.51 0.04", "B 1.60 -0.93 0.04"], "next_states_found": [{"higher_by_eV": {"HSE06": 0.85}, "net_spin_μB": 1, "structure": "One Sb lies 2.57 Å from the sheet's middle plane, in line with a site of N along the normal, with 1 N at 2.39 Å. The sheet bends by 0.3 Å across the cell."}]}, {"charge": -1, "method": "HSE06", "net_spin_μB": 2, "structure": "One Sb lies 3.73 Å from the sheet's middle plane, in line with a site of B along the normal, with 1 B at 3.67 Å. No covalent bond's length joins the Sb to the sheet.", "largest_moments_μB": ["Sb 1.94"], "Bader_charges_e": ["Sb -0.81"], "one_electron_levels_in_the_gap_eV": {"HSE06": ["0.20 (×2): up, filled, 88% on N, 12% on B", "3.68 (×2): up, filled, 95% on Sb", "4.43: up, filled, 86% on Sb, 7% on B, 6% on N", "0.20 (×2): down, filled, 88% on N, 12% on B", "4.95: down, filled, 82% on Sb, 9% on B, 8% on N"], "r²SCAN+rVV10 with spin–orbit coupling": ["0.41 (×4): filled", "2.11: filled", "2.51: filled", "2.74: filled", "3.11: filled", "4.31: empty", "4.61: empty"]}, "charge_correction_eV": 1.16, "nearest_atoms": ["Sb 0.00 0.00 3.69", "B 0.02 0.00 0.03", "N -1.23 -0.73 -0.06", "N 0.02 1.44 -0.06", "N 1.27 -0.73 -0.06"], "next_states_found": [{"higher_by_eV": {"HSE06": 0.19}, "net_spin_μB": 0, "structure": "One Sb lies 2.40 Å from the sheet's middle plane, in line with a site of N along the normal, with 1 N at 2.34 Å. The sheet bends by 0.4 Å across the cell."}]}], "lowest_neutral_shapes_of_the_search": [{"method": "r²SCAN+rVV10, roughly, in the small cell", "above_the_lowest_eV": 0.0, "net_spin_μB": 3, "structure": "One Sb lies 3.57 Å from the sheet's middle plane, in a hollow, with 3 B at 3.84 and 3.87 (×2) Å and 3 N at 3.84, 3.86 and 3.88 Å. No covalent bond's length joins the Sb to the sheet."}, {"method": "r²SCAN+rVV10, roughly, in the small cell", "above_the_lowest_eV": 0.51, "net_spin_μB": 1, "structure": "One Sb lies 3.47 Å from the sheet's middle plane, in line with a site of N along the normal, with 1 N at 3.49 Å and 3 B at 3.73 (×2) and 3.85 Å. No covalent bond's length joins the Sb to the sheet."}, {"method": "r²SCAN+rVV10, roughly, in the small cell", "above_the_lowest_eV": 0.75, "net_spin_μB": 1, "structure": "One Sb lies 2.54 Å from the sheet's middle plane, in line with a site of N along the normal, with 1 N at 2.38 Å. The sheet bends by 0.1 Å across the cell."}], "run_times": ["r²SCAN+rVV10 single point in our DFT code (50 atoms): 9 s on 4 vCPUs (AMD EPYC).", "r²SCAN+rVV10 rough relaxations of the search, up to eight in turn, in our DFT code, 18 runs (51 atoms): 57 to 4,748 s each on 4 vCPUs (AMD EPYC, Intel Xeon).", "relaxations with a learned potential, and not DFT (51 atoms): 9 s on one shared H100.", "relaxations with the learned potential PET-MAD, and not DFT (51 atoms): 100 s on 16 vCPUs (Intel Xeon).", "r²SCAN+rVV10 single point in our DFT code, 5 runs (162 to 163 atoms): 28 to 98 s each on 16 vCPUs (AMD EPYC).", "r²SCAN+rVV10 relaxation in our DFT code, 8 runs (163 atoms): 73 to 928 s each on 16 vCPUs (AMD EPYC, Intel Xeon).", "HSE06 single point in our DFT code (162 atoms): 16 s on one H200.", "HSE06 relaxation in our DFT code, 3 runs (163 atoms): 22 to 31 s each on one H200.", "HSE06 relaxation in our DFT code, 5 runs (163 atoms): 18 to 45 s each on one H100.", "HSE06 search for a lower electronic state in our DFT code, 2 runs (163 atoms): 26 to 48 s each on one H200.", "r²SCAN+rVV10 search for a lower electronic state in our DFT code, 3 runs (163 atoms): 131 to 171 s each on 16 vCPUs (AMD EPYC).", "screened hybrid single point in our DFT code (162 atoms): 33 s on one H200.", "screened hybrid single point with a search for a lower electronic state in our DFT code (163 atoms): 66 s on one H200.", "rev-vdW-DF2 single point in our DFT code (162 atoms): 27 s on 16 vCPUs (AMD EPYC).", "rev-vdW-DF2 relaxation with a search for a lower electronic state in our DFT code, 3 runs (163 atoms): 140 to 276 s each on 16 vCPUs (AMD EPYC).", "r²SCAN+rVV10 spin–orbit single point in our DFT code (162 atoms): 14 s on one H200.", "r²SCAN+rVV10 spin–orbit single point with a search for a lower electronic state in our DFT code, 2 runs (163 atoms): 20 to 25 s each on one H200.", "r²SCAN+rVV10 single point in our DFT code (288 atoms): 11 s on one H200.", "r²SCAN+rVV10 relaxation in our DFT code (289 atoms): 18 s on one H200.", "HSE06 search for a lower electronic state in our DFT code, 2 runs (163 atoms): 28 to 35 s each on one H100.", "screened hybrid single point with a search for a lower electronic state in our DFT code, 2 runs (163 atoms): 84 to 141 s each on one H100.", "r²SCAN+rVV10 relaxation in our DFT code, 2 runs (289 atoms): 17 to 56 s each on one H100.", "r²SCAN+rVV10 spin–orbit single point with a search for a lower electronic state in our DFT code (163 atoms): 28 s on one H100."]}